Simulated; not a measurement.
{"formula": "Fe2Se3S", "space_group": "Pm", "property": "band gap", "method": {"name": "HSE06, without phonons or spin–orbit coupling, but for the values that name the coupling", "program": "dft", "known_error": "In our tests on eight compounds of Cr, Fe, Co or Ni without moments, HSE06's gap was always wider than the measured one, by 0.5 to 2.3 eV, about as much as it lay above plain r²SCAN's."}, "notes": ["If this gap lies between the filled and the empty d levels of Fe, HSE06 may overstate it, since in pyrite it sets such levels over 1 eV farther apart than GW does (Zhang and Jiang, 2021, Front. Chem. 9, 747972).", "HSE06's band edges were sought on its k-mesh, at points where the ground state's bands lie at or near their edges, and where its own levels pointed to a narrower gap. So a place that symmetry doesn't fix is usually taken from those bands, and is only rough.", "Coordinates of k are in the reciprocal axes of the conventional cell."], "structure": {"cell": {"a": 4.704, "b": 3.534, "c": 5.674, "beta": 91.01}, "sites": [["Fe", "1a", 0, 0, 0], ["Fe", "1b", 0.4848, 0.5, 0.4875], ["Se", "1a", 0.2013, 0, 0.6242], ["Se", "1a", 0.7759, 0, 0.3632], ["Se", "1b", 0.6998, 0.5, 0.869], ["S", "1b", 0.2789, 0.5, 0.1254]], "relaxed_in": "r²SCAN", "starting_structure": "a calculated one from the Open Quantum Materials Database"}, "values": {"band_gap_eV": 1.61, "gap_type": "indirect", "valence_top_at": "near k = (0.38, 0, −0.05)", "conduction_bottom_at": "near k = (0.01, 0, 0.4)", "least_direct_gap_eV": 1.99, "least_direct_gap_at": "near k = (0.38, 0, −0.05)", "band_gap_with_spin_orbit_eV": 1.6}, "ground_state": {"method": "r²SCAN", "program": "dft", "energy_above_hull_meV_per_atom": 38, "band_gap_eV": 0.82, "magnetic_order": "none"}, "notes_on_the_results": {"notes": ["The gap with spin–orbit coupling is HSE06's, less the 0.01 eV that the coupling takes from the gap in r²SCAN on this structure."]}, "run_times": {"this_property": ["HSE06 single point with band energies (6 atoms, 160 k-points, bands at 10 k-points): 33 s on 16 vCPUs (AMD EPYC).", "r²SCAN+SOC single point with band energies (6 atoms, 144 k-points, with a search for the band edges over many further k-points): 16 s on 16 vCPUs (AMD EPYC).", "Together these used 13 vCPU-minutes.", "Of these, the runs added for a study of the band edges with spin–orbit coupling (methods run: r²SCAN+SOC) used 4.3 vCPU-minutes.", "A calculation may also rest on runs that weren't added for it."]}}